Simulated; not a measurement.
{"formula": "FeGaO3", "space_group": "Pna2_1", "property": "orbital make-up of the electronic states", "method": {"name": "r²SCAN+U (U = 2.5 eV on Fe), with Löwdin's projections of the states", "program": "our DFT code", "known_error": "In our tests on eleven compounds of Cr to Ni, VASP's U, which acts on other orbitals than our DFT code's, gave the d states 1 to 9 points more of the valence edge, in one made the lowest empty state another band's, and moved the d states' centre up by up to 0.4 eV and the anion's p down by up to 0.6 in the five where those were compared, while another choice of orbitals often changes a share by 10 to 60% of itself."}, "notes": ["Our DFT code projects the states on free atoms' orbitals, made orthogonal by Löwdin's method, and our own script averages over energy, so counts and shares are approximate.", "A shell's centre is the mean energy of the middle 80% of its filled states, over all its element's atoms, and its marks are the means around their 10% and 90% points. Its count includes its share of the bonds, so a formally empty shell has one too.", "What a shell has below the lowest energy that is counted, as in the 2s bands of N, O and F, is left out, so its count can be short.", "Energies are from the valence-band top, and states are counted down to −12 eV, or −17 for Ga 4s. A shell may have gaps between its marks, so its centre is a mean and needn't be a level. Weight in a distant band can pull a mark far out, and the centre too.", "The U lowers the filled states of the shell that it acts on and raises the empty ones, so these figures depend on its size.", "The shares of the highest filled and the lowest empty state are means over any states that are degenerate with them. Those within 0.3 eV can differ, since a flatter band nearby can outweigh that state.", "The rest of the states lies in shells that aren't named, such as most elements' outer s, or in no orbital, as between the atoms. Most metals' empty p shells aren't projected on, so their neighbours' counts and shares take in part of that weight.", "The remaining notes are on the crystal's structure and ground state.", "In our tests on oxides, the gap in r²SCAN with a U missed measured ones by 0.5 eV on average, and was about as often too wide as too narrow.", "r²SCAN+U can choose the wrong magnetic order, or give one to a crystal that really has none."], "structure": {"cell": {"a": 5.088, "b": 8.731, "c": 9.418}, "sites": [["Fe", "4a", 0.1717, 0.0318, 0], ["Fe", "4a", 0.1859, 0.3476, 0.2134], ["Ga", "4a", 0.1733, 0.3472, 0.7957], ["Ga", "4a", 0.1835, 0.6612, 0.9887], ["O", "4a", 0.0124, 0.1693, 0.8563], ["O", "4a", 0.0143, 0.4885, 0.3647], ["O", "4a", 0.0184, 0.8219, 0.872], ["O", "4a", 0.1544, 0.3376, 0.5986], ["O", "4a", 0.159, 0.6685, 0.6239], ["O", "4a", 0.1591, 0.0004, 0.5948]], "relaxed_in": "r²SCAN+U (U = 2.5 eV on Fe)", "starting_structure": "a calculated one from the Materials Project"}, "values": {"filled_shells": {"Fe 3d": {"electrons_per_atom": 5.6, "centre_eV": -5.5, "lower_mark_eV": -6.9, "upper_mark_eV": -1.6}, "Ga 4s": {"electrons_per_atom": 0.5, "centre_eV": -6.15, "lower_mark_eV": -7.3, "upper_mark_eV": -4.0}, "Ga 4p": {"electrons_per_atom": 0.7, "centre_eV": -4.09, "lower_mark_eV": -6.4, "upper_mark_eV": -2.1}, "O 2p": {"electrons_per_atom": 5.1, "centre_eV": -2.89, "lower_mark_eV": -6.0, "upper_mark_eV": -0.8}}, "shares_within_0.3_eV_of_the_valence_band_top_percent": {"O 2p": 76, "Fe 3d": 20, "Ga 4p": 1, "the rest": 3}, "shares_within_0.3_eV_of_the_conduction_band_bottom_percent": {"Fe 3d": 90, "O 2p": 7, "Ga 4s": 1, "the rest": 1}, "shares_of_the_highest_filled_state_percent": {"O 2p": 75, "Fe 3d": 22, "Ga 4p": 1, "the rest": 2}, "shares_of_the_lowest_empty_state_percent": {"Fe 3d": 90, "O 2p": 6, "Ga 4s": 1, "Ga 4p": 1, "the rest": 2}}, "ground_state": {"method": "r²SCAN+U", "program": "our DFT code", "energy_above_hull_meV_per_atom": 10, "magnetic_order": "ferrimagnetic"}, "notes_on_the_results": {"notes": ["The remaining notes are on the crystal's structure and ground state.", "Its opposed Fe moments are equal, as in an antiferromagnet, and it counts as ferrimagnetic only because no symmetry relates their sites."]}, "run_times": {"this_property": ["Our DFT code, r²SCAN+U single point with density of states (40 atoms, 45 k-points, 462-point k-mesh for the density of states, spin-polarised): 7.5 min on 16 vCPUs (AMD EPYC)."]}}